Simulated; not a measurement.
{"formula": "SrAgSbS3", "space_group": "P2_1/m", "property": "effective masses", "method": {"name": "r²SCAN without spin–orbit coupling or phonons, as the bare bands' conductivity masses, averaged over each edge's carriers at 300 K", "program": "The DFT code and BoltzTraP2 26.3.1", "known_error": "In our tests against HSE06 with spin–orbit coupling, r²SCAN's mean masses were 8% off for the electrons of 12 semiconductors and 13% off for the holes of nine, which were mostly too light."}, "notes": ["A carrier's mass is the harmonic mean over directions.", "The distance to the next band is the least at one k-point, among the states within 0.1 eV of the edge.", "Spin–orbit coupling on its heavy atoms can change the masses markedly.", "Values are capped at 50 mₑ. A heavier mass is only rough, and the interpolation's noise can make it far too light.", "Coordinates of k are in the reciprocal axes of the conventional cell.", "The remaining notes are on the crystal's structure and ground state.", "r²SCAN puts Cu's and Ag's filled d levels too high, so such a compound's gap is typically 0.6 to 1.1 eV too narrow, and can close."], "structure": {"cell": {"a": 8.255, "b": 4.039, "c": 8.995, "beta": 104.04}, "sites": [["Ag", "2e", 0.0967, 0.25, 0.0898], ["Sr", "2e", 0.2009, 0.25, 0.7484], ["Sb", "2e", 0.6777, 0.25, 0.6469], ["S", "2e", 0.1076, 0.25, 0.384], ["S", "2e", 0.5664, 0.25, 0.3549], ["S", "2e", 0.7541, 0.25, 1.0007]], "relaxed_in": "r²SCAN", "starting_structure": "a calculated one from the Alexandria database"}, "values": {"electron_mass_mₑ": 0.39, "electron_masses_by_direction_mₑ": {"along b": 0.17, "at 3° from a": 0.59, "at 3° from the normal to the ab plane": 6.7}, "electron_density_of_states_mass_mₑ": 0.74, "effective_density_of_conduction_states_at_300_K_per_cm3": 1.6e+19, "conduction_bottom_at": "zone-boundary point k = (0.5, 0, −0.5)", "distance_to_the_next_conduction_band_eV": 0.69, "hole_mass_mₑ": 1.6, "hole_masses_by_direction_mₑ": {"along b": 0.57, "along a": 7.9, "normal to the ab plane": "over 50"}, "hole_density_of_states_mass_mₑ": 3.6, "effective_density_of_valence_states_at_300_K_per_cm3": 1.7e+20, "valence_top_at": "zone-boundary point k = (0, 0, 0.5)", "distance_to_the_next_valence_band_eV": 0.13}, "ground_state": {"method": "r²SCAN", "program": "dft", "energy_above_hull_meV_per_atom": 99, "magnetic_order": "none"}, "notes_on_the_results": {"notes": ["Holes, whose edge lies at the zone-boundary point k = (0, 0, 0.5): 0.57 mₑ along b, 7.92 along a and 88 normal to the ab plane, with a harmonic mean of 1.59. Their density-of-states mass, with all bands and valleys, is 3.59 mₑ. At the edge's own wavevector, the next band lies 0.28 eV lower. Among the states within 0.1 eV of the edge, that vertical distance falls to about 0.13 eV."]}, "run_times": {"this_property": ["r²SCAN single point with band energies, 6 runs (12 atoms, 36 k-points): from 7 s (bands at 56 k-points) to 17 s (bands at 320 k-points) on 16 vCPUs (AMD EPYC), summing to 75 s.", "BoltzTraP2, band interpolation and Boltzmann transport (12 atoms, 3 bands, 702 irreducible k-points): 24 s on 4 vCPUs (AMD EPYC).", "Together these used 22 vCPU-minutes."]}}